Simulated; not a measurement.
{"material": "amorphous SiO₂/largely crystalline HfO₂ with an oxide layer of 50% Ba and 50% Te", "family": "dipole layers between amorphous silica and largely crystalline hafnia", "design": {"dopant": "Te", "codopant": "Ba", "share": 50}, "added_cations_1e14_per_cm2": {"Ba": 3.63, "Te": 3.63}, "method": "Learned potentials made this structure. NEP89 quenched the two films, and PET-MAD relaxed them, and then, with every mass set to 25 u, melted the middle of the stack at 5000 K, held it at 3200 K for 4.5 ps, cooled it to 1400 K in 9 ps and then to 100 K, and relaxed it. r²SCAN at 500 eV (PAW, Γ point, dipole correction) then relaxed it for up to 12 steps, towards 0.12 eV/Å. Atoms tagged 0 stayed where the potentials put them, and those tagged 2 moved as one body. The undoped stacks' and crystalline oxides' values were calculated beforehand in the DFT code, with the same PAW files. A threshold shift is the vacuum step of a blank, which is the same stack with a layer of HfO₂, less this stack's.", "check_against_measurements": "This method missed its check: for six elements, differences between mean shifts were 0.32 V off, where 0.25 was allowed and predicting no change gives 0.44. That supports a large change's direction, and not its size. The other quantities are unchecked. No measured shift was compared for Ba. No measured shift was compared for Te.", "limits": "There is no silicon channel, gate metal or fixed charge, and the layer was put at the interface by hand. The potentials have no explicit long-range electrostatics. PET-MAD's energies favour large dipoles more than r²SCAN's do, so it probably exaggerates differences between layers. The slab's free faces can set its gap. The melt's height is fixed by an assumed volume for each oxide, which the added thickness mostly repeats.", "note": "This is one small glass. Its step scatters from glass to glass by 0.6 to 1.2 V, depending on the layer, so only the mean of many is a prediction. A state's shares are as the DFT code divides it among the atoms, and another division would give other shares.", "zero_of_the_shifts": "The blank only adds HfO₂ to HfO₂, which should shift nothing, yet its vacuum step lies 0.26 ± 0.05 V from that of the stack with no layer, for an unknown cause. So the zero of these shifts is unsure by about that much, and those from the blank were mostly more negative than the measured ones.", "threshold_shift_of_all_cells_V": {"mean": -1.042, "standard_error": 0.08, "cells": 127, "mean_from_the_stack_with_no_layer": -0.766}, "r2SCAN": {"vacuum_step_hafnia_less_silica_eV": -0.875, "slab_gap_eV": 3.401, "highest_filled_state_shares": {"O": 0.95, "Si": 0.0, "Hf": 0.05, "Ba": 0.0, "Te": 0.0}, "lowest_empty_state_shares": {"O": 0.45, "Si": 0.02, "Hf": 0.05, "Ba": 0.01, "Te": 0.46}, "threshold_shift_V": -0.684, "largest_force_left_eV_per_angstrom": 0.049, "dopants": {"Ba": {"effective_coordination_number": 5.84, "oxygen_bond_angstrom": 2.703, "share_of_its_oxygens_on_Si": 0.52, "share_of_its_oxygens_on_Hf": 0.38}, "Te": {"effective_coordination_number": 3.16, "oxygen_bond_angstrom": 1.92, "share_of_its_oxygens_on_Si": 0.38, "share_of_its_oxygens_on_Hf": 0.46}}, "Si_O_Si_bridges": 43, "oxygens_on_one_Si": 10, "O_O_bonds": 0}, "structure_from_the_learned_potentials": {"cell_angstrom": [10.5, 10.5, 30.0], "elements": "O O Si O O O O Si Si O O Si O O O Si O O Si Si Si O O Si O O O Si O O Si Si O O O O O Si Si O O O Si Si O O Si O O Si O O O O O O O O O Si O Si Si O O O O Si Si O O Si O Hf O Hf O Hf Hf O O Hf Hf O O O O Hf O O O O O O O Hf O Hf O Hf O Hf O O Hf O O Hf O O O Hf O Hf O O O O O Hf O O O Hf O O O O Hf Hf O Hf Hf Hf O O O Hf O O O O O Hf O O O Ba O O Te Te Ba O O O Ba Ba O Te Te O O O", "tags": "01110100010100111001001000001100110001001010111011101010000110101111011111221112112122221122211211111212211122222222111112111212122112122221122211111111111111111111", "positions_angstrom": [[2.293, 9.936, 7.384], [6.988, 0.209, 10.748], [5.331, 7.726, 12.273], [2.835, 5.76, 10.709], [10.026, 10.475, 7.589], [9.188, 9.372, 11.838], [7.614, 9.796, 6.281], [3.198, 8.731, 6.79], [0.568, 2.601, 8.857], [2.816, 0.544, 11.955], [9.346, 1.275, 5.492], [3.609, 9.838, 11.21], [1.461, 1.271, 8.865], [9.196, 4.045, 5.624], [7.864, 2.877, 11.76], [6.826, 6.638, 9.821], [4.154, 6.831, 12.971], [6.15, 9.936, 8.436], [1.002, 10.329, 8.284], [7.853, 4.544, 11.861], [3.392, 6.002, 7.666], [3.493, 7.612, 7.943], [6.124, 6.133, 15.369], [0.441, 7.893, 5.99], [5.853, 1.203, 6.475], [0.282, 7.858, 7.631], [1.754, 5.787, 7.733], [6.083, 5.442, 6.932], [5.638, 7.304, 10.734], [4.369, 0.144, 10.035], [0.398, 6.431, 8.442], [9.341, 2.633, 6.413], [7.198, 5.257, 10.589], [3.33, 3.158, 11.052], [2.081, 8.043, 5.718], [0.166, 2.857, 7.315], [4.703, 9.292, 6.308], [2.92, 4.312, 9.965], [6.062, 10.117, 6.82], [10.09, 9.16, 5.408], [8.088, 2.195, 15.299], [6.029, 2.026, 8.935], [2.699, 6.931, 13.696], [9.2, 10.286, 6.184], [0.458, 9.562, 9.657], [1.458, 3.83, 9.429], [0.67, 2.347, 14.036], [9.614, 5.577, 7.846], [10.307, 2.17, 12.647], [3.325, 2.082, 12.346], [9.869, 2.438, 9.976], [6.267, 6.156, 8.375], [2.736, 8.504, 10.791], [4.55, 5.86, 6.465], [2.223, 2.443, 13.525], [10.116, 6.56, 5.478], [7.469, 5.895, 6.158], [5.995, 3.833, 6.936], [8.076, 2.392, 7.393], [5.904, 0.521, 9.618], [4.762, 9.259, 12.24], [9.087, 5.544, 6.269], [9.511, 2.934, 11.479], [3.85, 4.76, 8.636], [0.238, 1.168, 15.063], [1.516, 7.002, 12.538], [8.11, 7.646, 9.746], [1.922, 7.078, 10.955], [6.465, 2.39, 7.418], [9.509, 4.575, 11.697], [0.62, 6.803, 9.996], [7.198, 6.399, 14.216], [6.298, 4.714, 20.916], [8.138, 0.568, 20.421], [4.674, 0.656, 22.582], [8.166, 1.918, 24.161], [4.885, 9.643, 15.321], [1.216, 6.167, 20.579], [2.887, 3.855, 19.024], [6.412, 3.069, 24.59], [4.555, 10.342, 18.749], [9.226, 0.56, 16.434], [9.912, 4.504, 23.059], [9.86, 9.919, 20.886], [4.673, 5.906, 22.577], [9.919, 0.627, 24.535], [1.162, 0.661, 22.578], [4.668, 7.165, 24.158], [1.475, 2.369, 19.387], [8.687, 2.221, 17.839], [9.921, 8.319, 24.588], [8.169, 8.634, 22.775], [4.67, 8.633, 22.77], [6.439, 10.03, 20.964], [8.657, 6.732, 14.714], [4.666, 1.918, 24.161], [1.143, 5.052, 18.905], [4.836, 6.368, 20.415], [1.21, 9.695, 19.104], [6.157, 3.628, 19.228], [2.404, 8.408, 14.385], [1.163, 1.918, 24.16], [8.145, 4.494, 19.023], [1.163, 3.385, 22.768], [1.165, 7.169, 24.155], [2.977, 10.334, 20.871], [2.873, 8.6, 17.081], [10.046, 3.508, 19.212], [6.422, 0.628, 24.533], [4.666, 3.38, 22.766], [2.915, 5.876, 24.52], [9.918, 9.756, 23.062], [8.161, 5.911, 22.578], [2.914, 4.499, 23.056], [8.163, 3.384, 22.77], [1.157, 5.909, 22.575], [8.424, 10.227, 18.581], [2.855, 4.725, 20.897], [4.634, 4.993, 18.873], [9.801, 8.784, 18.757], [9.727, 1.896, 20.388], [2.916, 8.316, 24.586], [10.385, 3.718, 17.15], [4.886, 0.773, 20.423], [9.972, 4.741, 20.899], [6.416, 5.876, 24.534], [6.628, 7.186, 20.597], [6.416, 8.318, 24.592], [3.214, 8.925, 19.073], [6.421, 9.751, 23.064], [8.174, 0.66, 22.579], [1.022, 0.665, 20.452], [8.281, 6.215, 20.256], [6.414, 4.503, 23.061], [10.13, 7.328, 20.338], [9.913, 3.07, 24.588], [2.916, 0.627, 24.528], [8.167, 7.166, 24.162], [2.915, 3.068, 24.586], [8.493, 7.282, 18.5], [10.239, 9.344, 16.881], [1.168, 8.636, 22.764], [9.912, 5.877, 24.53], [2.919, 9.752, 23.061], [4.715, 7.653, 18.892], [4.318, 2.531, 19.564], [6.265, 3.345, 17.171], [10.047, 8.609, 14.12], [6.687, 1.927, 20.144], [2.795, 7.398, 20.472], [8.894, 9.5, 10.05], [1.08, 4.894, 16.181], [4.671, 4.076, 14.991], [7.169, 5.03, 13.233], [4.74, 2.16, 13.063], [8.055, 10.015, 15.395], [6.484, 8.219, 17.053], [6.784, 0.601, 13.359], [6.655, 7.628, 13.189], [3.09, 9.752, 15.624], [8.098, 3.586, 16.558], [0.474, 3.858, 14.672], [2.61, 3.976, 16.875], [2.563, 5.702, 14.694]]}, "structure_after_r2SCAN": {"cell_angstrom": [10.5, 10.5, 30.0], "elements": "O O Si O O O O Si Si O O Si O O O Si O O Si Si Si O O Si O O O Si O O Si Si O O O O O Si Si O O O Si Si O O Si O O Si O O O O O O O O O Si O Si Si O O O O Si Si O O Si O Hf O Hf O Hf Hf O O Hf Hf O O O O Hf O O O O O O O Hf O Hf O Hf O Hf O O Hf O O Hf O O O Hf O Hf O O O O O Hf O O O Hf O O O O Hf Hf O Hf Hf Hf O O O Hf O O O O O Hf O O O Ba O O Te Te Ba O O O Ba Ba O Te Te O O O", "tags": "01110100010100111001001000001100110001001010111011101010000110101111011111221112112122221122211211111212211122222222111112111212122112122221122211111111111111111111", "positions_angstrom": [[2.293, 9.936, 7.384], [6.988, 0.208, 10.719], [5.42, 7.833, 12.163], [2.841, 5.788, 10.675], [10.026, 10.475, 7.589], [9.191, 9.405, 11.796], [7.614, 9.796, 6.281], [3.198, 8.731, 6.79], [0.568, 2.601, 8.857], [2.843, 0.595, 11.95], [9.346, 1.275, 5.492], [3.614, 9.894, 11.17], [1.461, 1.271, 8.865], [9.196, 4.045, 5.624], [7.926, 2.961, 11.75], [6.881, 6.695, 9.772], [4.265, 6.898, 12.835], [6.15, 9.936, 8.436], [1.002, 10.329, 8.284], [7.922, 4.628, 11.823], [3.392, 6.002, 7.666], [3.493, 7.612, 7.943], [6.236, 6.35, 15.262], [0.441, 7.893, 5.99], [5.853, 1.203, 6.475], [0.282, 7.858, 7.631], [1.754, 5.787, 7.733], [6.083, 5.442, 6.932], [5.697, 7.42, 10.625], [4.346, 0.206, 9.983], [0.398, 6.431, 8.442], [9.341, 2.633, 6.413], [7.236, 5.329, 10.568], [3.383, 3.18, 10.998], [2.081, 8.043, 5.718], [0.166, 2.857, 7.315], [4.703, 9.292, 6.308], [2.918, 4.329, 9.95], [6.062, 10.117, 6.82], [10.09, 9.16, 5.408], [8.255, 2.372, 15.108], [6.029, 2.026, 8.935], [2.833, 7.082, 13.578], [9.2, 10.286, 6.184], [0.46, 9.557, 9.647], [1.45, 3.834, 9.437], [0.788, 2.544, 13.945], [9.614, 5.577, 7.846], [10.436, 2.285, 12.56], [3.404, 2.133, 12.296], [9.848, 2.454, 9.938], [6.267, 6.156, 8.375], [2.758, 8.557, 10.728], [4.55, 5.86, 6.465], [2.349, 2.579, 13.47], [10.116, 6.56, 5.478], [7.469, 5.895, 6.158], [5.995, 3.833, 6.936], [8.076, 2.392, 7.393], [5.898, 0.531, 9.606], [4.801, 9.34, 12.163], [9.087, 5.544, 6.269], [9.564, 3.012, 11.433], [3.85, 4.76, 8.636], [0.39, 1.395, 15.001], [1.584, 7.086, 12.495], [8.183, 7.676, 9.667], [1.952, 7.124, 10.907], [6.465, 2.39, 7.418], [9.568, 4.655, 11.609], [0.632, 6.824, 9.985], [7.314, 6.561, 14.111], [6.523, 5.048, 20.631], [8.344, 0.92, 20.144], [4.894, 1.008, 22.296], [8.386, 2.27, 23.875], [5.052, 9.904, 15.098], [1.427, 6.498, 20.296], [3.095, 4.165, 18.751], [6.632, 3.421, 24.304], [4.777, 10.662, 18.475], [9.331, 0.775, 16.297], [10.132, 4.856, 22.773], [10.062, 10.249, 20.6], [4.893, 6.258, 22.291], [10.139, 0.979, 24.249], [1.383, 1.013, 22.292], [4.888, 7.517, 23.872], [1.69, 2.705, 19.159], [8.842, 2.507, 17.641], [10.142, 8.671, 24.302], [8.389, 8.986, 22.489], [4.891, 8.985, 22.484], [6.663, 10.368, 20.68], [8.786, 6.882, 14.567], [4.887, 2.27, 23.875], [1.349, 5.374, 18.623], [5.015, 6.684, 20.133], [1.416, 10.044, 18.837], [6.36, 3.956, 18.951], [2.604, 8.583, 14.203], [1.384, 2.27, 23.874], [8.352, 4.82, 18.74], [1.383, 3.737, 22.483], [1.385, 7.521, 23.869], [3.198, 10.67, 20.593], [3.048, 8.931, 16.834], [10.244, 3.821, 18.968], [6.643, 0.98, 24.247], [4.886, 3.732, 22.48], [3.135, 6.228, 24.234], [10.139, 10.108, 22.776], [8.382, 6.263, 22.292], [3.134, 4.851, 22.77], [8.383, 3.736, 22.485], [1.378, 6.261, 22.289], [8.624, 10.528, 18.317], [3.083, 5.075, 20.612], [4.841, 5.309, 18.584], [10.009, 9.086, 18.552], [9.945, 2.221, 20.139], [3.136, 8.668, 24.3], [10.581, 3.941, 16.928], [5.106, 1.105, 20.141], [10.188, 5.071, 20.627], [6.637, 6.228, 24.248], [6.813, 7.506, 20.295], [6.636, 8.67, 24.306], [3.411, 9.269, 18.817], [6.642, 10.103, 22.778], [8.394, 1.012, 22.294], [1.238, 1.0, 20.18], [8.467, 6.528, 19.992], [6.635, 4.855, 22.775], [10.336, 7.647, 20.108], [10.134, 3.422, 24.302], [3.136, 0.979, 24.243], [8.388, 7.518, 23.876], [3.135, 3.42, 24.3], [8.699, 7.601, 18.261], [10.441, 9.595, 16.673], [1.388, 8.988, 22.478], [10.133, 6.229, 24.244], [3.139, 10.104, 22.775], [4.872, 7.964, 18.624], [4.536, 2.85, 19.271], [6.468, 3.616, 16.904], [10.206, 8.76, 14.056], [6.89, 2.27, 19.893], [2.98, 7.749, 20.219], [8.904, 9.544, 10.019], [1.236, 5.136, 15.966], [4.823, 4.251, 14.797], [7.268, 5.138, 13.199], [4.834, 2.197, 12.972], [8.2, 10.174, 15.266], [6.648, 8.499, 16.866], [6.878, 0.671, 13.29], [6.762, 7.747, 13.045], [3.258, 10.015, 15.347], [8.29, 3.813, 16.299], [0.598, 4.094, 14.467], [2.759, 4.2, 16.639], [2.727, 5.864, 14.587]]}, "run_times": ["melt and quench of 2 cells with the learned potential PET-MAD, 64 runs (164 atoms): 2,436 to 5,922 s each on 4 vCPUs (AMD EPYC, Intel Xeon).", "r²SCAN relaxation, 127 runs (164 atoms): 134 to 1,048 s each on 16 vCPUs (AMD EPYC, Intel Xeon).", "HSE06 single point, 4 runs (164 atoms): 400 to 877 s each on 16 vCPUs (AMD EPYC, Intel Xeon)."]}